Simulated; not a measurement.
{"formula": "La8Ru3Ir2", "space_group": "C2/m", "property": "orbital make-up of the electronic states", "method": {"name": "r²SCAN, with Löwdin's projections of the states", "program": "our DFT code", "known_error": "In our tests on 61 crystals, our DFT code and VASP agreed within 0.05 eV on a centre and 1 point on a share nine times in ten, but another choice of orbitals often changes a share by 10 to 60% of itself, and typically moves a centre by 0.1 eV, or by 0.3 for an early metal's d and 0.7 for a metal's p."}, "notes": ["Our DFT code projects the states on free atoms' orbitals, made orthogonal by Löwdin's method, and our own script averages over energy, so counts and shares are approximate.", "A shell's centre is the mean energy of the middle 80% of its filled states, over all its element's atoms, and its marks are the means around their 10% and 90% points. Its count includes its share of the bonds, so a formally empty shell has one too.", "Energies are from the Fermi level, and states are counted down to −12 eV, or −17 for La 5d. A shell may have gaps between its marks, so its centre is a mean and needn't be a level. Weight in a distant band can pull a mark far out, and the centre too.", "Densities of states are of both spins, and are converged to about 5%, except beside narrow peaks and in dips. Those at the Fermi level are averaged over about 0.1 eV, so beside a steep edge they take in its tail.", "The rest of the states lies in shells that aren't named, such as most elements' outer s, or in no orbital, as between the atoms. Most metals' empty p shells aren't projected on, so their neighbours' counts and shares take in part of that weight.", "The d shell of La is wide enough to take in part of the neighbours' states, so its weight in the filled states and at the Fermi level can be too high.", "The f shell of La is empty in the free atom, so its count is mixed in from other states, and its weight in the filled states and at the Fermi level depends much on the projection.", "These states are calculated without spin–orbit coupling, which would split Ir 5d."], "caution": "The crystal's structure or ground state is in some doubt; see the notes after the results.", "structure": {"cell": {"a": 12.92, "b": 8.536, "c": 7.092, "beta": 90.26}, "sites": [["La", "4i", 0.1115, 0, 0.3288], ["La", "4i", 0.3838, 0, 0.6599], ["La", "8j", 0.1285, 0.2492, 0.834], ["Ru", "2a", 0, 0, 0], ["Ru", "4h", 0, 0.2686, 0.5], ["Ir", "4i", 0.2467, 0, 0.9952]], "relaxed_in": "r²SCAN", "starting_structure": "a calculated one from the Alexandria database"}, "values": {"filled_shells": {"La 5d": {"electrons_per_atom": 2.1, "centre_eV": -1.96, "lower_mark_eV": -3.3, "upper_mark_eV": -0.5}, "La 4f": {"electrons_per_atom": 0.2, "centre_eV": -1.78, "lower_mark_eV": -2.9, "upper_mark_eV": -0.7}, "Ru 4d": {"electrons_per_atom": 7.5, "centre_eV": -1.76, "lower_mark_eV": -2.8, "upper_mark_eV": -1.1}, "Ir 5d": {"electrons_per_atom": 8.0, "centre_eV": -2.62, "lower_mark_eV": -3.2, "upper_mark_eV": -1.6}}, "states_at_the_fermi_level_per_eV_per_atom": 0.34, "mean_states_per_eV_per_atom_in_ranges_from_the_fermi_level": {"−1.5 to 0 eV": 1.0, "−0.3 to 0 eV": 0.35, "0 to 0.3 eV": 0.51, "0 to 1.5 eV": 1.0}, "shares_at_the_fermi_level_percent": {"La 5d": 58, "Ru 4d": 12, "La 4f": 5, "Ir 5d": 4, "the rest": 22}, "states_at_the_fermi_level_per_eV_per_atom_of_its_element": {"La 5d": 0.31, "La 4f": 0.03, "Ru 4d": 0.17, "Ir 5d": 0.081}}, "ground_state": {"method": "r²SCAN", "program": "our DFT code", "energy_above_hull_meV_per_atom": 36, "magnetic_order": "none"}, "notes_on_the_results": {"notes": ["Within 1.5 eV of the Fermi level the density of states, per eV and atom and averaged over about 0.1 eV, is highest (2.31) at −1.35 eV. Within 1.5 eV of the Fermi level it is lowest (0.30) at −0.05 eV.", "The remaining notes are on the crystal's structure and ground state.", "Started from a learned potential's guess instead, DFT relaxes the crystal into another form, with space group C2/m and 29.89 Å³ per atom, which is 9 meV per atom lower.", "Another structure of this formula, one from Alexandria in space group C2/m too but with its atoms arranged differently, lies 8 meV per atom below the crystal."]}, "run_times": {"this_property": ["Our DFT code, r²SCAN single point with density of states (13 atoms, 5×5×5 k-mesh, 810-point k-mesh for the density of states): 69 s on 16 vCPUs (AMD EPYC)."]}}